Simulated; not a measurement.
{"formula": "La2NiRh2", "space_group": "Cmce", "property": "surface energy and work function", "of": {"face": "(1 1 0)", "termination": "half a plane of Ni, with LaRh at 0.77 Å beneath it as cut"}, "method": {"name": "r²SCAN on a slab", "program": "dft", "known_error": "In our r²SCAN tests, work functions were 0.2 eV too low on average and up to 0.7 (37 faces of 16 crystals), and five elements' mean surface energies within 21% of measurement; compounds' are untested."}, "notes": ["The slab has no spin, so any moment that Ni would take up at the face is left out.", "The surface stress is rough: in our test on one face of a metal, it went from 0.8 to 1.9 N/m with the mesh and the thickness.", "The cut leaves half of one plane on each side, and a face that ends in a whole plane can have very different values.", "The cut breaks 14.3 La–Ni (3.31 to 3.39 Å), 14.3 La–Rh (2.94 to 3.08 Å), 11.9 La–La (3.36 to 3.68 Å), 4.8 Ni–Rh (2.55 Å) and 4.8 Rh–Rh (2.88 Å) bonds per nm², for the two new faces together.", "The slab is bare and stoichiometric. A learned potential (PET-OMat) chose its cut and starting positions, from which r²SCAN relaxed it. A reconstruction may have been missed, and no other thickness was tried."], "values": {"surface_energy_J_per_m2": 1.15, "work_function_eV": 2.89, "tensile_surface_stress_averaged_over_directions_N_per_m": 1.6, "outer_atoms_move_out_from_slab_middle_A": {"Ni": -0.61}}, "structure": {"cell": {"a": 5.764, "b": 9.436, "c": 7.588}, "sites": [["La", "8f", 0, 0.159, 0.4], ["Ni", "4a", 0, 0, 0], ["Rh", "8e", 0.25, 0.4023, 0.25]], "relaxed_in": "r²SCAN", "starting_structure": "a calculated one, made by putting other elements into a structure from the Materials Project or the Crystallography Open Database and relaxing it with the learned potential PET-OMat", "slab": {"atoms": 60, "thickness_A": 14.8, "surface_cell": {"a": 5.53, "b": 15.18, "gamma": 90.0}}}, "ground_state": {"method": "r²SCAN", "program": "dft", "energy_above_hull_meV_per_atom": 53, "magnetic_order": "none"}, "notes_on_the_results": {"notes": ["Another cut of this face gives 1.18 J/m², as the mean of its two sides."]}, "run_times": {"this_property": ["The learned potential PET-OMat, first guess at the structure, which DFT may not use (10 atoms): 14 s on 4 vCPUs (AMD EPYC).", "The learned potential PET-OMat, screening and relaxations of candidate slabs, 4 runs (at most 112 atoms): from 42 s (1 face) to 3.5 min (13 faces) on 16 vCPUs (AMD EPYC), summing to 6.0 min.", "r²SCAN relaxation in a fixed cell, 6 runs (cell with vacuum): from 44 s (30 atoms, 35 k-points, 6 steps) to 8.2 min (60 atoms, 21 k-points, 10 steps) on 16 vCPUs, summing to 21 min.", "r²SCAN single point, 12 runs: from 19 s (10 atoms, 900 k-points) to 4.8 min (60 atoms, 40 k-points, cell with vacuum) on 16 vCPUs, summing to 21 min.", "Together these used 13 vCPU-hours.", "These runs were for 6 cuts of its faces together."]}}